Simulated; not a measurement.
{"formula": "SrLaGe2", "space_group": "Pmc2_1", "property": "electric field gradients and quadrupole couplings", "method": {"name": "r²SCAN", "program": "dft", "known_error": "In our tests on 74 crystals, none a known magnet or with a U, 83 quadrupole couplings lay typically 10% from the measured ones, but small ones can be far off, and in four salts with nearly degenerate d orbitals Fe's Mössbauer splittings were mostly 1.6 to 3 times too large."}, "notes": ["The gradients are for atoms at rest. Vzz is the tensor's principal value of largest size. A coupling is the size of eQVzz/h, for the isotope's tabulated quadrupole moment Q (Stone, IAEA, INDC(NDS)-0833, 2021). A site's number counts its element's sites in the structure's order.", "The gradients are those of the magnetic state, whose order, uneven filling of the orbitals or slight distortion can give a site a gradient or an asymmetry that the structure's symmetry forbids. Where it makes a site's atoms differ, the largest is given. An NQR line leaves out the hyperfine field of that order, which would split it.", "The remaining notes are on the crystal's structure and ground state.", "r²SCAN can give a metal moments that are too large, or that the real one lacks, and can choose the wrong order."], "caution": "Some of these results are doubtful; see the notes after them.", "structure": {"cell": {"a": 4.145, "b": 6.155, "c": 8.672}, "sites": [["Sr", "2a", 0, 0.1321, 0], ["La", "2b", 0.5, 0.3602, 0.3632], ["Ge", "2a", 0, 0.3875, 0.6451], ["Ge", "2b", 0.5, 0.1396, 0.7133]], "relaxed_in": "r²SCAN", "starting_structure": "a calculated one from the Alexandria database"}, "values": {"sites": {"Sr": {"Vzz_1e21_V_per_m2": 2.26, "asymmetry": 0.27, "isotope": "87Sr", "quadrupole_coupling_size_MHz": 16.6, "highest_NQR_line_MHz": 2.76}, "La": {"Vzz_1e21_V_per_m2": 8.82, "asymmetry": 0.22, "Vzz_axis": "towards a neighbouring Ge", "isotope": "139La", "quadrupole_coupling_size_MHz": 43.9, "highest_NQR_line_MHz": 9.36}, "Ge1": {"Vzz_1e21_V_per_m2": -11.1, "asymmetry": 0.36, "isotope": "73Ge", "quadrupole_coupling_size_MHz": 52.6, "highest_NQR_line_MHz": 8.68}, "Ge2": {"Vzz_1e21_V_per_m2": -13.0, "asymmetry": 0.66, "isotope": "73Ge", "quadrupole_coupling_size_MHz": 61.7, "highest_NQR_line_MHz": 9.9}}}, "ground_state": {"method": "r²SCAN", "program": "dft", "energy_above_hull_meV_per_atom": 60, "magnetic_order": "ferromagnetic", "kind_of_order_is_decided_in_this_method": false}, "notes_on_the_results": {"notes": ["At Sr, Ge1 and Ge2, a coarser mesh of k-points may change the gradient by up to a quarter, or by 0.04 × 10²¹ V/m² where it is small.", "The remaining notes are on the crystal's structure and ground state.", "The magnetic order is undecided, since the lowest states are too close to rank with confidence."]}, "run_times": {"this_property": ["r²SCAN single point with electric field gradients, 2 runs (8 atoms, spin-polarised): 1.7 min (880 k-points) and 2.9 min (1,764 k-points) on 16 vCPUs (AMD EPYC)."]}}